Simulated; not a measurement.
{"formula": "Pd8Ga2Te", "space_group": "Immm", "property": "optical response and colour of a metal", "method": {"name": "r²SCAN", "program": "dft", "known_error": "In our tests on 21 metals, its reflectance near 633 nm missed the measured one by 4 percentage points in the median, but by 19 to 28 in copper, TiN and AuAl₂, and in an earlier test by 38 in VN."}, "notes": ["The spectrum is that of independent particles, without local fields or spin–orbit coupling. The free electrons' damping isn't calculated, but taken as 0.1 eV. The transitions between bands are smeared by 0.1 eV, and their lifetimes, which would smooth peaks and dips, are left out.", "A reflectance is a flat surface's at normal incidence, and the colour is that of its mirror reflection in daylight. They and ε are means over polarisations. The film is free-standing and has that mean ε, and the sunlight is AM1.5G. The sphere is far smaller than the wavelength, and a value for a range is a mean over photon energy.", "The lowest plasmon is taken as the first energy at which ε₁ rises through zero with an ε₂ under 2, or under 5 if that zero is sharp."], "values": {"unscreened_plasma_energy_of_free_electrons_eV": 4.18, "least_unscreened_plasma_energy_over_polarisations_eV": 3.94, "polarisation_of_plasmon_and_onset": "along b", "lowest_plasmon_eV": null, "interband_onset_eV": null, "reflectance_percent": {"450 nm": 55, "550 nm": 61, "633 nm": 61, "650 nm": 61}, "permittivity_at_633_nm": {"ε1": -6.1, "ε2": 22}, "interband_ε2": {"0.5 eV": 83, "0.75 eV": 55, "1 eV": 39, "1.25 eV": 29, "1.5 eV": 24, "2 eV": 21, "3 eV": 9.4, "5 eV": 6.2}, "plasmonic_quality_−ε1/ε2_at_633_nm": 0.28, "colour_CIELAB": {"L*": 82, "a*": -2, "b*": 5, "C*": 5}, "sunlight_absorbed_by_an_opaque_piece_percent": 36, "daylight_through_a_10_nm_film_percent": 24, "width_of_hyperbolic_range_eV": 0.0, "absorption_of_a_small_sphere_in_water_um2_per_um3": {"400 to 700 nm": 20, "700 to 1350 nm": 4.9}, "mean_interband_ε2_from_800_to_2500_nm": 43}, "structure": {"cell": {"a": 4.057, "b": 7.077, "c": 12.055}, "sites": [["Pd", "4g", 0, 0.3074, 0], ["Pd", "4i", 0, 0, 0.1541], ["Pd", "8l", 0, 0.2237, 0.337], ["Ga", "4j", 0.5, 0, 0.3175], ["Te", "2b", 0, 0.5, 0.5]], "relaxed_in": "r²SCAN", "starting_structure": "a calculated one from the Alexandria database"}, "ground_state": {"method": "r²SCAN", "program": "dft", "energy_above_hull_meV_per_atom": 50, "magnetic_order": "none"}, "notes_on_the_results": {"notes": ["The free electrons' plasma energy is 4.18 eV (3.9 along a, 4.4 along b and 4.2 along c). The plasmon is given for light polarised along b, where the crystal conducts best. That polarisation's ε₁ first rises through zero at 5.26 eV, but with an ε₂ of 5.5 that is too damped to count as a plasmon. That polarisation has no plasmon up to 24 eV.", "For light polarised along b, the ε₂ of the transitions between bands is already over 1 at 0.3 eV, the lowest energy that is looked at, so no onset is given.", "At 633 nm, depending on the polarisation, it reflects 62% along a, 57% along b and 63% along c, a contrast of 6 points.", "The absorption of a small sphere of it in water has no strong, clear peak between 0.5 and 5 eV, but rises to 65 μm² per μm³ by 5 eV. The sphere's plasmon needs ε₁ near −3.5 and a small ε₂.", "From 4.24 eV to 5.12 eV, ε₁ is negative for one polarisation and positive for another, and that is the widest of several such stretches. But to count as hyperbolic it has to be larger in size than ε₂ in both, and no such range is 0.05 eV wide. Within that stretch it comes nearest at 4.64 eV, where ε is −0.01 + 6.8i along a, −1.0 + 6.0i along b and 0.97 + 6.0i along c.", "The remaining notes are on the crystal's structure and ground state.", "Another structure of this formula, one from Alexandria in space group C2/m, lies 33 meV per atom below the crystal."]}, "run_times": {"this_property": ["r²SCAN single point with independent-particle optics (11 atoms, 432 k-points, 187 bands, k·p interpolation between the k-points): 6.6 min on 4 vCPUs (Intel Xeon)."]}}